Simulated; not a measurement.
{"series": "AlH(CH2CHCH2)* → Al(CH2CHCH2)* + H*, on the clean faces of conductors", "what_changes": "the face", "about": "These values are gathered from the members' own records, and the series may have further members that aren't given here. A pair of members is compared in the methods that have both. The methods disagree on it if two put it in opposite orders, each by more than any stated margin, and it's otherwise too close to tell if one is within that margin. Signs are counted likewise. A percentage is null where the mean size is within the margin. Agreement between methods doesn't show that they're right.", "quantities": [{"quantity": "the reaction's energy, in eV", "methods_and_checks": ["Plane-wave PAW DFT. rev-vdW-DF2 made the structures and vibrations, from starts that learned potentials proposed, and r²SCAN+rVV10, optB88-vdW and RPBE are single points on those structures. optB88-vdW is close kin to rev-vdW-DF2, so their agreement shows little, and RPBE has no dispersion, so it binds large fragments too weakly. A star marks what is adsorbed. Each fragment is alone in its cell on a clean face, where a film that grows is crowded and rough. Energies are electronic, with no zero-point energy unless they say so. Against 9 binding energies of H, O and small molecules on Ru, Rh and Ir, derived from measurements, the mean absolute error was 0.33 eV (29% of the mean size) in rev-vdW-DF2, 0.49 (43%) in r²SCAN+rVV10, 0.33 (29%) in optB88-vdW and 0.29 (25%) in RPBE. In rev-vdW-DF2, all of them were too strong. RPBE's error is mostly that of NH₃ and two alkanes, which it binds too weakly or not at all. In rev-vdW-DF2, 7 differences between them of over 0.2 eV (0.61 on average) were 25% off, and 100% had the right sign. So rev-vdW-DF2 missed our pass mark (0.2 eV and 25%, with differences under 50% off and 85% right in sign). Trends between faces are barely tested. No measured case had a halogen, a precursor or a large ligand, or was on Mo or a compound. In all 26 whole reactions that were checked against tabulated enthalpies (of metal halides, carbonyls and RuO₄), all four methods put the way from the gaseous precursor to the film too far uphill, by a mean 1.6 to 1.9 eV a molecule (47% to 57% of the mean size). Their spread doesn't show this error, and how it's shared among the steps is unknown."], "members": [{"member": "CoAl(110)", "rev-vdW-DF2": -0.51, "r²SCAN+rVV10": -0.51, "optB88-vdW": -0.49, "RPBE": -0.52}, {"member": "IrAl(110)", "rev-vdW-DF2": -0.16, "r²SCAN+rVV10": -0.13, "optB88-vdW": -0.17, "RPBE": -0.16}, {"member": "NiAl(100)", "rev-vdW-DF2": -0.14, "r²SCAN+rVV10": -0.19, "optB88-vdW": -0.11, "RPBE": -0.12}, {"member": "NiAl(110)", "rev-vdW-DF2": -0.12, "r²SCAN+rVV10": -0.16, "optB88-vdW": -0.08, "RPBE": -0.11}, {"member": "Ni₂Al₃(10-11)", "rev-vdW-DF2": 0.13, "r²SCAN+rVV10": 0.22, "optB88-vdW": 0.11, "RPBE": 0.09}, {"member": "RhAl(110)", "rev-vdW-DF2": -0.08, "r²SCAN+rVV10": -0.05, "optB88-vdW": -0.06, "RPBE": -0.06}], "agreement": {"margin": 0.05, "all methods but RPBE": {"on_each_member's_sign": {"agree": 5, "disagree": 0, "too_close_to_tell": 1}, "on_each_pair's_order": {"agree": 10, "disagree": 1, "too_close_to_tell": 4}}, "all methods": {"on_each_member's_sign": {"agree": 5, "disagree": 0, "too_close_to_tell": 1}, "on_each_pair's_order": {"agree": 10, "disagree": 1, "too_close_to_tell": 4}}, "r²SCAN+rVV10 against rev-vdW-DF2": {"on_each_member's_sign": {"agree": 5, "disagree": 0, "too_close_to_tell": 1}, "on_each_pair's_order": {"agree": 11, "disagree": 0, "too_close_to_tell": 4}, "mean_difference": 0.01, "mean_absolute_difference_as_percent_of_the_mean_size": 21.1, "mean_absolute_difference_in_changes_between_members_as_percent_of_their_mean_size": 27.2}, "optB88-vdW against rev-vdW-DF2": {"on_each_member's_sign": {"agree": 6, "disagree": 0}, "on_each_pair's_order": {"agree": 10, "disagree": 0, "too_close_to_tell": 5}, "mean_difference": 0.0133, "mean_absolute_difference_as_percent_of_the_mean_size": 12.3, "mean_absolute_difference_in_changes_between_members_as_percent_of_their_mean_size": 12.1}, "RPBE against rev-vdW-DF2": {"on_each_member's_sign": {"agree": 6, "disagree": 0}, "on_each_pair's_order": {"agree": 11, "disagree": 0, "too_close_to_tell": 4}, "mean_difference": 0.0, "mean_absolute_difference_as_percent_of_the_mean_size": 8.8, "mean_absolute_difference_in_changes_between_members_as_percent_of_their_mean_size": 11.6}}}, {"quantity": "the barrier, as the rise from the reactants to the highest of them, the top and the products, in eV", "methods_and_checks": ["Plane-wave PAW DFT. rev-vdW-DF2 made the structures and vibrations, from starts that learned potentials proposed, and r²SCAN+rVV10, optB88-vdW and RPBE are single points on those structures. optB88-vdW is close kin to rev-vdW-DF2, so their agreement shows little, and RPBE has no dispersion, so it binds large fragments too weakly. A star marks what is adsorbed. Each fragment is alone in its cell on a clean face, where a film that grows is crowded and rough. Energies are electronic, with no zero-point energy unless they say so. Against 15 barriers of small molecules on Ru, Rh, Ir and NiAl, derived from measurements (three are those of functionals that match molecular beams, one of them RPBE), the mean absolute error was 0.41 eV (46% of the mean size) in rev-vdW-DF2, 0.50 (55%) in r²SCAN+rVV10, 0.35 (39%) in optB88-vdW and 0.16 (18%) in RPBE. On average rev-vdW-DF2 put the 7 from the gas 0.56 eV (77%) too low, the 5 splittings on the surface 0.29 eV (31%) too low and the 3 recombinations 0.28 eV (22%) too high. In rev-vdW-DF2, 29 differences between them of over 0.2 eV (0.87 on average) were 58% off, and 86% had the right sign. So rev-vdW-DF2 missed our pass mark (0.2 eV and 25%, with differences under 50% off and 85% right in sign). RPBE met it. Trends between faces are barely tested. No measured case had a halogen, a precursor or a large ligand, or was on Mo or a silicide. In all 26 whole reactions that were checked against tabulated enthalpies (of metal halides, carbonyls and RuO₄), all four methods put the way from the gaseous precursor to the film too far uphill, by a mean 1.6 to 1.9 eV a molecule (47% to 57% of the mean size). Their spread doesn't show this error, and how it's shared among the steps is unknown."], "members": [{"member": "CoAl(110)", "rev-vdW-DF2": 0.03, "r²SCAN+rVV10": 0.05, "optB88-vdW": 0.05, "RPBE": 0.04}, {"member": "IrAl(110)", "rev-vdW-DF2": 0.16, "r²SCAN+rVV10": 0.17, "optB88-vdW": 0.18, "RPBE": 0.16}, {"member": "NiAl(100)", "rev-vdW-DF2": 0.43, "r²SCAN+rVV10": 0.47, "optB88-vdW": 0.47, "RPBE": 0.27}, {"member": "NiAl(110)", "rev-vdW-DF2": 0.1, "r²SCAN+rVV10": 0.1, "optB88-vdW": 0.11, "RPBE": 0.09}, {"member": "Ni₂Al₃(10-11)", "rev-vdW-DF2": 0.36, "r²SCAN+rVV10": 0.4, "optB88-vdW": 0.38, "RPBE": 0.33}, {"member": "RhAl(110)", "rev-vdW-DF2": 0.03, "r²SCAN+rVV10": 0.04, "optB88-vdW": 0.03, "RPBE": 0.04}], "agreement": {"margin": 0.05, "all methods but RPBE": {"on_each_member's_sign": {"agree": 4, "disagree": 0, "too_close_to_tell": 2}, "on_each_pair's_order": {"agree": 13, "disagree": 0, "too_close_to_tell": 2}}, "all methods": {"on_each_member's_sign": {"agree": 4, "disagree": 0, "too_close_to_tell": 2}, "on_each_pair's_order": {"agree": 11, "disagree": 1, "too_close_to_tell": 3}}, "r²SCAN+rVV10 against rev-vdW-DF2": {"on_each_member's_sign": {"agree": 4, "disagree": 0, "too_close_to_tell": 2}, "on_each_pair's_order": {"agree": 13, "disagree": 0, "too_close_to_tell": 2}, "mean_difference": 0.02, "mean_absolute_difference_as_percent_of_the_mean_size": 10.8, "mean_absolute_difference_in_changes_between_members_as_percent_of_their_mean_size": 9.8}, "optB88-vdW against rev-vdW-DF2": {"on_each_member's_sign": {"agree": 4, "disagree": 0, "too_close_to_tell": 2}, "on_each_pair's_order": {"agree": 14, "disagree": 0, "too_close_to_tell": 1}, "mean_difference": 0.0183, "mean_absolute_difference_as_percent_of_the_mean_size": 9.9, "mean_absolute_difference_in_changes_between_members_as_percent_of_their_mean_size": 7.5}, "RPBE against rev-vdW-DF2": {"on_each_member's_sign": {"agree": 4, "disagree": 0, "too_close_to_tell": 2}, "on_each_pair's_order": {"agree": 11, "disagree": 1, "too_close_to_tell": 3}, "mean_difference": -0.03, "mean_absolute_difference_as_percent_of_the_mean_size": 19.8, "mean_absolute_difference_in_changes_between_members_as_percent_of_their_mean_size": 32.1}}}]}